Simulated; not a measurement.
{"fragment": "CH3N(CH3)CHC(CH3)O", "formula": "C5H10NO", "face": "δ-Ni₂Si(100)", "about": "Part of a network of reactions for the thermal atomic layer deposition of Ni2Si on itself. The slab was cut from the crystal at rev-vdW-DF2's lattice (a = 5.016, b = 3.715, c = 7.040 Å), and is 6.9 Å thick, with its lowest 44% of atoms held and Ni outermost. In rev-vdW-DF2 it had the lowest surface energy, by only 1 to 3%, of 57 endings of 9 low-index faces that aren't polar, each in its smallest cell, at chemical potentials midway between those of the film's equilibria with its two neighbouring solids. In rev-vdW-DF2's tests of this slab with Cl, CO and an adatom, a finer k-mesh than the energies' moved an energy of adsorption by up to 0.007 eV (0.5%), a wider cell (where the site was the same) by 0.009 eV (0.7%), and more held layers by 0.07 eV (5.0%), where the percentages are of those energies' mean size. The film is taken to be this form of the crystal, though it may grow in another, or be amorphous.", "method": "Plane-wave PAW DFT. rev-vdW-DF2 made the structures and vibrations, from starts that learned potentials proposed, and r²SCAN+rVV10, optB88-vdW and RPBE are single points on those structures. optB88-vdW is close kin to rev-vdW-DF2, so their agreement shows little, and RPBE has no dispersion, so it binds large fragments too weakly. A star marks what is adsorbed. Each fragment is alone in its cell on a clean face, where a film that grows is crowded and rough. Energies are electronic, with no zero-point energy unless they say so. The slab is Ni48Si24, with its lowest 32 atoms held, in a cell of 1.05 nm² by 25 Å, with a dipole correction. Its k-mesh is 2×2 shifted for structures and 3×3 for energies, which are extrapolated from a Gaussian smearing of 0.2 eV. Each energy had a search for lower electronic states. rev-vdW-DF2's also tested for a magnet, and the other methods have spin only where it found one. Free molecules and solids were relaxed in rev-vdW-DF2 too, in cells and meshes of their own, and each method has one cutoff for them and the slab. Atoms count as bonded within 1.22 times the sum of their covalent radii plus 0.1 Å, and hollows of different stacking aren't told apart. Wavenumbers are with the slab held still, so by the reduced mass the stretch of a bond to one of its atoms is too low, by up to about half where that atom is much the lighter.", "search": "The learned potential PET-MAD relaxed 112 starts, which were made by docking it at random sites. It then tried 96 changes to the lowest. Another learned potential relaxed 144 more starts. DFT relaxed 5 of the proposed structures.", "known_errors": ["Against 9 binding energies of H, O and small molecules on Ru, Rh and Ir, derived from measurements, the mean absolute error was 0.33 eV (29% of the mean size) in rev-vdW-DF2, 0.49 (43%) in r²SCAN+rVV10, 0.33 (29%) in optB88-vdW and 0.29 (25%) in RPBE. In rev-vdW-DF2, all of them were too strong. RPBE's error is mostly that of NH₃ and two alkanes, which it binds too weakly or not at all. In rev-vdW-DF2, 7 differences between them of over 0.2 eV (0.61 on average) were 25% off, and 100% had the right sign. So rev-vdW-DF2 missed our pass mark (0.2 eV and 25%, with differences under 50% off and 85% right in sign). Trends between faces are barely tested. No measured case had a halogen, a precursor or a large ligand, or was on Mo or a compound.", "A random 75 early fragments were searched again, about three times as hard and from another seed. In rev-vdW-DF2 that found a state over 0.1 eV lower (3% of a mean formation energy) in 6 of them, by at most 0.8 eV. The larger ones among them had had about 50 to 65 starts on PET-MAD, where later ones have 112."], "formation_energy_eV": {"reaction": "5 CH4(g) + H2O(g) + NH3(g) → CH3N(CH3)CHC(CH3)O* + 7.5 H2(g)", "rev-vdW-DF2": 3.65, "r²SCAN+rVV10": 4.07, "optB88-vdW": 3.54, "RPBE": 6.21, "range": "2.67 eV, 61% of their mean size (0.53 eV without RPBE)", "signs": "agree"}, "in_rev-vdW-DF2": {"bonded": "C to 1 Ni (×2); O to 1 Si; N to 1 Ni", "bonds_to_the_slab_Å": {"C5–Ni(s)": [2.03], "O6–Si(s)": [1.74], "C7–Ni(s)": [2.06], "N9–Ni(s)": [2.07]}, "own_bonds_Å": {"C1–C5": 1.51, "C5–O6": 1.4, "C5–C7": 1.42, "C7–N9": 1.48, "N9–C10": 1.49, "N9–C14": 1.49}, "bader_charge_e": -0.8, "bader_charges_e": {"C1": 0.04, "C5": 0.42, "O6": -1.29, "C7": 0.15, "N9": -0.91, "C10": 0.29, "C14": 0.28}, "work_function_eV": {"clean": 4.95, "with_it": 3.94}, "d_band_centre_of_the_bonded_atoms_when_clean_eV": -1.33, "largest_move_of_a_slab_atom_Å": 0.33, "poses_and_their_eV_above_it_on_the_structures_mesh": [["C to 1 Ni (×2); O to 1 Si; N to 1 Ni", 0.0], ["O to 1 Ni; C to 1 Ni; N to 1 Ni", 0.06], ["C to 1 Ni (×2); O to 1 Ni and 1 Si; N to 1 Ni", 0.15], ["O to 1 Si; N to 1 Ni", 0.18], ["O to 1 Ni; C to 1 Ni; N to 1 Ni", 0.35]], "structure_Å": "C1 0.00 0.00 2.54; H2 0.32 -0.90 1.98; H3 -0.53 -0.33 3.45; H4 0.89 0.57 2.83; C5 -0.95 0.83 1.71; O6 -2.03 0.11 1.21; C7 -0.97 2.24 1.86; H8 -0.15 2.63 2.47; N9 -2.15 3.14 1.89; C10 -1.75 4.36 2.66; H11 -2.60 5.05 2.69; H12 -1.47 4.08 3.69; H13 -0.91 4.85 2.16; C14 -3.28 2.49 2.60; H15 -2.98 2.22 3.63; H16 -3.58 1.58 2.07; H17 -4.12 3.19 2.64; Ni(s) -0.14 1.69 0.06; Si(s) -1.80 -0.09 -0.50; Ni(s) -2.75 3.89 0.07"}, "run_times": ["a search for a fragment's poses with the learned potential PET-MAD (89 atoms): 963 s on 16 vCPUs (Intel Xeon).", "relaxations with a learned potential, and not DFT (89 atoms): 17 s on one shared H100.", "rev-vdW-DF2 relaxation of a slab, 6 runs (72 to 89 atoms): 23 to 629 s each on 16 vCPUs (AMD EPYC, Intel Xeon).", "rev-vdW-DF2 single point on a slab, with a search for lower electronic states, 4 runs (72 to 89 atoms): 17 to 375 s each on 16 vCPUs (AMD EPYC, Intel Xeon).", "r²SCAN+rVV10 single point on a slab, with a search for lower electronic states, 2 runs (72 to 89 atoms): 100 to 335 s each on 16 vCPUs (AMD EPYC, Intel Xeon).", "optB88-vdW single point on a slab, with a search for lower electronic states, 2 runs (72 to 89 atoms): 37 to 68 s each on 16 vCPUs (AMD EPYC, Intel Xeon).", "RPBE single point on a slab, with a search for lower electronic states, 2 runs (72 to 89 atoms): 30 to 32 s each on 16 vCPUs (AMD EPYC).", "rev-vdW-DF2 force constants of an adsorbate by finite differences in the DFT code, 3 runs (89 atoms): 424 to 923 s each on 16 vCPUs (AMD EPYC, Intel Xeon)."]}